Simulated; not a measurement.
{"formula": "Mo2C", "space_group": "Pnnm", "property": "relaxed structure and formation energy", "method": {"name": "r²SCAN", "program": "dft", "known_error": "On alloys and other crystals with few anions or none in our tests, it missed measured formation enthalpies by 0.05 eV per atom and volumes by 1.5% on average. Its competing phases and elements may have used any of our builds. Put on one zero, their energies agreed within 0.13 meV per atom in nine of ten, but about one magnetic run in fifty ended in another state."}, "notes": ["A learned potential took the relaxation's first steps, and DFT finished it. No distortion of lower symmetry was looked for, except any that an order of spins or orbitals brings, so the crystal may be unstable against one.", "The hull is built from a list of measured and predicted phases of these elements, in the same method. Most of those were relaxed by a learned potential and then loosely by DFT, which in a few left the potential's cell as it was.", "In our tests the cohesive energies of 22 transition metals missed by 0.4 eV per atom on average, and a compound carries its elements' errors in proportion.", "The states at the Fermi level are averaged over about 0.1 eV.", "The formation energy is relative to bcc Mo and graphite."], "values": {"formation_energy_eV_per_atom": -0.131, "energy_above_hull_meV_per_atom": 0, "cohesive_energy_eV_per_atom": 6.42, "band_gap_eV": 0.0, "states_at_fermi_level_per_eV_per_atom": 0.56, "unenhanced_sommerfeld_coefficient_mJ_per_K2_per_mol_of_atoms": 1.32, "density_g_per_cm3": 9.11, "volume_Å3_per_atom": 12.39, "magnetic_order": "none", "dimensions_of_bonding": 3, "is_polar": false, "nearest_neighbours_Å": {"Mo–C": 2.1}, "neighbours": {"Mo": "3 C (2 at 2.10 and 1 at 2.14 Å) and 12 Mo at 2.79 to 3.03 Å", "C": "6 Mo (4 at 2.10 and 2 at 2.14 Å) [CMo₆ octahedron]"}, "lowest_mixture_of_other_formulas": [{"formula": "MoC", "space_group": "P-6m2", "share_of_atoms": 0.667, "formation_energy_eV_per_atom": -0.159, "structure_is_from": "the Materials Project"}, {"formula": "Mo", "share_of_atoms": 0.333}], "energy_above_that_mixture_meV_per_atom": -26}, "measured": ["Measured on Mo2C (α-Mo2C, orthorhombic, carbon ordered, Pbcn): Sommerfeld coefficient 2.27 mJ/(K²·mol of atoms).", "Measured on MoC0.5 (α-Mo2C, orthorhombic, Pbcn): Sommerfeld coefficient 2.27 mJ/(K²·mol of atoms) (carbon ordered, low-temperature heat capacity).", "Measured on Mo2C (hexagonal, L'3 type, P63/mmc): band gap 0 eV (a metal, no gap).", "Measured on Mo2C (phase not stated): band gap 0 eV (a metal, no gap).", "Measured on Mo2C (β, hexagonal, P63/mmc): cohesive energy 7.18 eV per atom (atomization energy from thermochemical data at 298 K).", "Measured on Mo2C (phase not stated): density 8.82 g/cm³ (pycnometry).", "Measured on Mo2C (phase not stated): density 9.167 g/cm³ (X-ray density).", "Measured on Mo2C (hexagonal close-packed L'3, P63/mmc): density 9.18 g/cm³ (293 K, experimental).", "Measured on Mo2C (hexagonal, P63/mmc): formation enthalpy -0.159 eV/atom.", "Measured on Mo2C (cph metal sublattice): formation enthalpy -46 kJ/mol (298 K).", "Measured on Mo2C (phase not stated): formation enthalpy -10.9 kcal/mol (298 K)."], "structure": {"cell": {"a": 4.694, "b": 5.247, "c": 3.019}, "sites": [["Mo", "4g", 0.2415, 0.345, 0], ["C", "2a", 0, 0, 0]], "relaxed_in": "r²SCAN", "before_relaxation": {"source": "a calculated one from the Alexandria database", "space_group": "Pnnm", "cell": {"a": 4.732, "b": 5.262, "c": 3.036}, "sites": [["Mo", "4g", 0.2429, 0.3441, 0], ["C", "2a", 0, 0, 0]]}}, "notes_on_the_results": {"notes": ["Through its 3 C, Mo shares an edge with 1 Mo, and corners with 13 Mo (Mo–C–Mo 89 to 180°).", "Another structure of this formula, one from the Materials Project in space group Pbcn, lies 1 meV per atom below the crystal, which counts as a tie, and has nearly the same volume.", "The relaxed crystal is itself among the listed phases, one from Alexandria.", "No lower state came from starting with parallel spins."]}, "run_times": {"relaxation_and_ground_state": ["The learned potential PET-MAD, first guess at the structure, which DFT may not use (6 atoms): 10 s on 4 vCPUs (Intel Xeon).", "r²SCAN single point, 5 runs (6 atoms): from 6 s (128 k-points, spin-polarised) to 16 s (1,152 k-points) on 4 vCPUs (AMD EPYC), summing to 53 s.", "r²SCAN relaxation (6 atoms, 504 k-points, 6 steps): 11 s on 4 vCPUs (AMD EPYC).", "r²SCAN relaxation (6 atoms, 1,152 k-points, 4 steps): 7 s on 16 vCPUs (AMD EPYC).", "r²SCAN single point with band energies (6 atoms, 600 k-points, bands at 470 k-points): 9 s on 16 vCPUs (AMD EPYC).", "Together these used 9.2 vCPU-minutes."]}}